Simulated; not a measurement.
{"formula": "PtO2", "space_group": "P6_3mc", "property": "point defect", "of": {"defect": "Cl on O's site", "site": ["O", "2b", "1/3", "2/3", 0.387]}, "method": {"name": "HSE06 supercell at one k-point, with the atoms held where r²SCAN+rVV10 left them after a search in PBEsol, and corrected for its size", "program": "VASP 6.6.1, with our DFT code for the band gap and the permittivities, and pydefect 0.10.1 for the correction"}, "notes": ["Charges from +1 to −3 were calculated, in a supercell of 72 atoms whose images lie 10.3 Å apart. There, at one mean-value k-point, away from Γ, VASP relaxed 17 defect structures with PBEsol, and then, with r²SCAN+rVV10, the best at each charge that the defect held. A relaxation stops, often at its first step in the second functional, once it is predicted to gain under 4 meV more in the first or 8 meV in the second, and that gain is counted. One that runs out of steps may have up to 50 meV left. The size correction (after Kumagai and Oba) uses a static permittivity of 3.7 to 12.9 by axis. Of two sites it is on the one that is lowest at a charge of +1, by 0.00 eV in PBEsol. Its other charges were started only there, and on another site its levels may differ.", "Only the nearest neighbours are listed, so longer bonds may be left out.", "In such a compound of Pt, HSE06's gap may be too wide as well as too narrow, and the levels' depths err with it.", "The remaining notes are on the crystal's structure and ground state.", "In our tests on compounds of Rh, Ir, Pd, Pt or Au with oxygen or a halogen, the gap in r²SCAN+rVV10 was typically 30 to 50% narrower than HSE06's, which may itself be too wide."], "caution": "Some of these results are doubtful; see the notes after them.", "structure": {"cell": {"a": 3.118, "c": 8.246}, "sites": [["Pt", "2b", "1/3", "2/3", 0], ["O", "2a", 0, 0, 0.1133], ["O", "2b", "1/3", "2/3", 0.387]], "relaxed_in": "r²SCAN+rVV10", "starting_structure": "a calculated one from the Materials Project"}, "values": {"host_band_gap_eV": 3.04, "stable_charges": [1, 0], "transition_levels": [{"charges": "+1/0", "above_valence_band_eV": 1.94, "below_conduction_band_eV": 1.1}]}, "ground_state": {"method": "r²SCAN+rVV10", "program": "our DFT code", "energy_above_hull_meV_per_atom": 73, "magnetic_order": "none"}, "notes_on_the_results": {"notes": ["VASP then ran HSE06 on three of the defect's structures and on the perfect cell, with the atoms held. Those are the states that were stable in r²SCAN or might become so, and the hybrid hasn't tested any other charge. The valence-band top is the perfect cell's highest level, moved by r²SCAN's step from its k-point to the true top, and the gap of 3.0 eV is HSE06's by our DFT code. These values leave out spin–orbit coupling, which widens the ground state's gap by 0.02 eV.", "As the Fermi level rises through the gap, the defect's charge goes from +1 to 0. (+1/0) lies 1.94 eV above the valence-band top and 1.10 eV below the conduction-band bottom. No negative state was found to be stable in the gap (though the crossing (0/−1) lies only 0.03 eV inside the conduction band).", "Counting from the valence-band top, the study from r²SCAN+rVV10's energies, in the same gap, has (+1/0) at 2.01 eV.", "At a charge of +1, it has 3 Pt at 2.29 Å and 3 O at 2.65 Å, where O had 3 Pt at 2.03 Å, and lies 0.4 Å off the site. At a charge of 0, with one unpaired electron and 61% of the atoms' spin on one Pt, it has 3 Pt at 2.27 to 2.45 Å and 3 O at 2.61 to 2.68 Å, where O had 3 Pt at 2.03 Å, and lies 0.4 Å off the site.", "At a charge of −1, HSE06 leaves a force of 0.9 eV/Å, net of any in the perfect cell, on an atom of a localised state that misses being stable by 0.03 eV, so that state might gain up to some tenths of an eV by relaxing.", "At a charge of −1 the extra electrons spread widely from each of the search's usual starting structures that settled in PBEsol, whose conduction band lies too low. So three distorted starting structures were relaxed again at a k-point where that band lies 0.34 eV higher. None gave a settled structure with those electrons localised in the gap. A DX centre isn't ruled out.", "The remaining notes are on the crystal's structure and ground state.", "The crystal lies 73 meV per atom above another structure of this formula, a measured one (COD 1530633) in space group Pnnm."], "on_the_method": {"known_error": "Twenty donors' levels were 0.13 eV from measured ones on average, but the eight deeper than 0.1 eV were 0.3 off and the worst 1.2."}}, "run_times": {"this_property": ["Our DFT code, r²SCAN single point, 2 runs (6 atoms): 5 s (192 k-points) and 7 s (720 k-points) on 4 vCPUs (AMD EPYC).", "Our DFT code, r²SCAN single point with band energies, 3 runs (6 atoms, 192 k-points): from 6 s (bands at 30 k-points) to 8 s (bands at 89 k-points) on 4 vCPUs (AMD EPYC), summing to 20 s.", "Our DFT code, HSE06 single point with band energies (6 atoms, 192 k-points, bands at 5 k-points): 35 s on 16 vCPUs (Intel Xeon).", "Our DFT code, r²SCAN single point with band energies (6 atoms, 324 k-points, bands at 4 k-points): 9 s on 4 vCPUs (Intel Xeon).", "Our DFT code, r²SCAN DFPT Γ-point phonons, permittivity and Born charges with their ground state (6 atoms, 324 k-points, further k-points of its own for the field's response): 71 s on 4 vCPUs (Intel Xeon).", "pydefect, finite-size charge corrections, 22 runs: 2 to 3 s each on 4 vCPUs, summing to 51 s.", "Its runs, timed or not, include those on the perfect crystal, and the semilocal search for the defect's structures."]}}